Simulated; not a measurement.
{"material": "amorphous C₄₄B₃₅Si₂₁ at 2.629 g/cm³", "family": "covalent amorphous films", "design": {"base": "C", "second": "Si", "second_percent": 21, "third": "B", "third_percent": 35, "fourth": null, "fourth_percent": 0, "packing": 98}, "nominal_atomic_percent": {"B": 35.0, "C": 44.0, "Si": 21.0}, "method": "One cell of this glass, which learned potentials quenched from the melt and DFT then relaxed. One cell's values scatter about the glass's. Springs hindered gas molecules from forming while it was hot, and where there is Si they also hinder any O from bonding to C or H. The density is an input. So fast a quench leaves far more dangling bonds than a real film has, and the composition may really crystallise or unmix. VASP then calculated the cells in r²SCAN+rVV10 at one k-point, without spin. A cell counts as relaxed if no force is over 0.15 eV/Å. A learned potential proposes how the ions follow a strain or a field, and directions in which it slides are pinned. That can leave one cell's modulus a fifth too high. The moduli are Voigt's averages, an upper bound. Neighbours are counted within 0.4 Å of the sum of their covalent radii but not across four-membered rings, and their means are over the atoms other than hydrogen. The mean bond length averages each kind of bond's median, and leaves out bonds to hydrogen. The formation energy is from the elements' crystals and molecules, whose runs had their own cutoff and k-meshes, with no correction. The electrons' responses are plain r²SCAN's. The spectrum is of independent electrons on a finer mesh, with the empty bands raised by HSE06's shift. The index is at 633 nm, from ε∞ in a finite field, with that spectrum's dispersion. A defect's absorption can pull a cell's index below √ε∞.", "check_against_measurements": {"summary": "Against measurements on deposited films, at their measured densities, this method's mean error, and its root-mean-square error in a change, were: Young's modulus 15% high and 31% (9 cases, and 4 with no value); index 31% high and 76% (10 cases, and 7 with no value); dielectric constant κ 4% low and 23% (13 cases, and 1 with no value). Over amorphous materials of all sorts, they were 1% high and 2% for 50 bond lengths, and 1% high and 13% for 53 coordination numbers. The index did no better than predicting no change. No formation energy or thermal conductivity was compared.", "properties": {"Young's modulus": {"bar": "missed, with an error in a change of 31%, against a bar of 22% and 143% for predicting no change", "least_change_taken_as_resolved": "37%"}, "dielectric constant κ": {"bar": "missed, with an error in a change of 23%, against a bar of 15% and 40% for predicting no change", "least_change_taken_as_resolved": "27%"}, "mean bond length": {"bar": "missed, with an error in a change of 2.7% among films, against a bar of 2% and 22% for predicting no change", "least_change_taken_as_resolved": "4%"}, "mean coordination number": {"bar": "missed, with an error in a change of 13% (15% among films), against a bar of 10% and 69% for predicting no change", "least_change_taken_as_resolved": "17%"}}, "failed": {"refractive index": "an error in a change of 76%, against a bar of 3.5% and 18% for predicting no change"}}, "atoms_in_the_cell": {"B": 36, "C": 45, "Si": 21}, "density_g_per_cm3": 2.629, "youngs_modulus_gpa": 303.496, "mean_coordination": 3.784, "mean_bond_length_angstrom": 1.741, "formation_energy_ev_per_atom": 0.181, "pressure_gpa": -3.149, "static_dielectric_constant": 13.046, "refractive_index": 2.881, "bulk_modulus_gpa": 185.105, "shear_modulus_gpa": 123.701, "electronic_dielectric_constant": 8.788, "hse06_gap_between_levels_at_gamma_ev": 0.952, "failures": [], "structure_from_the_learned_potential": {"cubic_cell_side_angstrom": 9.864, "positions_angstrom": {"B": [[5.455, 4.42, 5.725], [2.36, 5.028, 8.522], [0.033, 8.021, 0.639], [1.957, 9.849, 0.639], [3.166, 7.462, 6.866], [6.948, 0.958, 8.961], [1.33, 7.007, 6.407], [0.063, 3.393, 1.712], [9.705, 3.952, 5.415], [8.566, 5.494, 1.653], [3.859, 9.397, 8.146], [8.595, 2.187, 4.588], [4.581, 2.941, 1.343], [5.343, 9.568, 4.367], [5.153, 1.715, 6.553], [7.141, 9.262, 5.656], [7.529, 5.329, 6.197], [4.912, 7.7, 2.421], [7.684, 8.56, 3.922], [2.085, 9.379, 5.512], [9.13, 6.598, 5.323], [8.963, 7.361, 8.041], [0.735, 8.767, 7.748], [3.479, 9.806, 3.322], [8.349, 4.321, 3.804], [4.522, 5.039, 3.282], [4.417, 0.573, 0.049], [0.983, 3.649, 9.362], [5.701, 6.92, 4.776], [9.539, 5.266, 7.571], [4.845, 4.112, 7.801], [7.906, 8.183, 1.5], [1.137, 6.425, 9.202], [0.917, 4.857, 3.437], [1.736, 9.544, 2.859], [3.529, 1.043, 5.983]], "C": [[6.067, 5.886, 5.918], [2.65, 6.314, 5.85], [8.989, 2.137, 1.405], [9.067, 2.628, 6.039], [5.236, 7.251, 0.93], [4.85, 9.257, 2.863], [3.253, 4.036, 7.606], [6.303, 8.374, 4.856], [7.52, 2.41, 8.806], [4.345, 7.837, 7.827], [1.725, 6.117, 2.938], [9.53, 9.749, 7.087], [3.229, 9.326, 9.725], [4.027, 0.983, 7.466], [4.505, 4.083, 4.529], [0.297, 7.806, 8.994], [7.459, 3.018, 3.866], [9.131, 7.864, 4.339], [2.587, 6.131, 9.703], [2.46, 8.792, 4.058], [8.965, 7.042, 1.534], [9.428, 4.547, 2.65], [7.39, 7.702, 8.246], [7.291, 4.718, 1.107], [5.956, 0.164, 0.051], [0.747, 4.998, 8.633], [8.632, 5.147, 5.055], [5.566, 5.106, 8.772], [1.903, 8.44, 6.77], [4.717, 6.609, 3.558], [1.986, 1.099, 5.743], [9.597, 1.097, 4.031], [0.795, 9.125, 1.617], [8.076, 4.802, 7.572], [9.697, 6.643, 6.776], [5.031, 1.095, 5.099], [0.944, 2.251, 8.583], [2.497, 1.114, 2.897], [1.471, 3.544, 1.037], [1.285, 3.843, 4.653], [5.713, 3.204, 6.765], [4.26, 4.482, 1.797], [5.682, 2.2, 2.172], [3.905, 2.083, 0.228], [7.676, 9.367, 2.507]], "Si": [[2.862, 4.439, 5.687], [5.504, 5.433, 0.752], [7.692, 9.503, 7.58], [3.774, 7.537, 9.629], [9.217, 0.542, 2.327], [6.628, 8.265, 0.046], [2.34, 1.884, 1.201], [2.908, 6.976, 4.11], [2.509, 5.1, 1.409], [3.06, 2.317, 8.422], [5.54, 2.585, 4.012], [5.878, 6.699, 7.627], [7.59, 3.054, 7.077], [9.188, 9.543, 5.206], [7.351, 3.017, 1.994], [1.439, 1.943, 4.231], [7.215, 4.314, 9.132], [6.077, 0.412, 1.931], [0.508, 1.56, 6.912], [9.168, 1.92, 9.464], [0.332, 7.395, 2.819]]}}, "structure_relaxed_by_dft": {"cubic_cell_side_angstrom": 9.864, "positions_angstrom": {"B": [[5.469, 4.422, 5.705], [2.386, 5.032, 8.5], [0.06, 8.036, 0.65], [1.95, 0.028, 0.594], [3.173, 7.471, 6.838], [7.038, 0.972, 9.023], [1.327, 7.047, 6.389], [0.021, 3.397, 1.717], [9.686, 3.923, 5.415], [8.549, 5.522, 1.634], [3.912, 9.419, 8.165], [8.588, 2.161, 4.592], [4.552, 2.94, 1.348], [5.352, 9.541, 4.373], [5.19, 1.71, 6.564], [7.191, 9.233, 5.656], [7.522, 5.353, 6.217], [4.917, 7.719, 2.423], [7.723, 8.574, 3.972], [2.089, 9.386, 5.483], [9.151, 6.582, 5.321], [8.954, 7.384, 8.054], [0.751, 8.752, 7.747], [3.443, 9.822, 3.283], [8.321, 4.326, 3.819], [4.502, 5.054, 3.281], [4.424, 0.576, 0.028], [0.953, 3.6, 9.327], [5.692, 6.937, 4.767], [9.531, 5.289, 7.58], [4.871, 4.127, 7.797], [7.904, 8.193, 1.484], [1.133, 6.397, 9.178], [0.909, 4.868, 3.44], [1.695, 9.548, 2.873], [3.552, 1.058, 5.994]], "C": [[6.066, 5.887, 5.894], [2.63, 6.31, 5.855], [8.976, 2.145, 1.422], [9.07, 2.605, 6.037], [5.224, 7.263, 0.932], [4.82, 9.252, 2.892], [3.272, 4.04, 7.607], [6.328, 8.368, 4.831], [7.538, 2.475, 8.85], [4.337, 7.841, 7.806], [1.753, 6.097, 2.93], [9.542, 9.722, 7.091], [3.208, 9.331, 9.709], [4.039, 0.995, 7.475], [4.48, 4.086, 4.531], [0.326, 7.793, 9.003], [7.481, 3.009, 3.847], [9.205, 7.837, 4.35], [2.579, 6.127, 9.674], [2.436, 8.791, 4.042], [8.988, 7.035, 1.513], [9.405, 4.571, 2.658], [7.394, 7.729, 8.234], [7.268, 4.738, 1.143], [5.956, 0.18, 0.053], [0.779, 4.967, 8.573], [8.617, 5.142, 5.074], [5.564, 5.13, 8.771], [1.912, 8.461, 6.732], [4.701, 6.617, 3.558], [2.02, 1.111, 5.757], [9.585, 1.083, 4.045], [0.806, 9.175, 1.588], [8.076, 4.828, 7.581], [9.699, 6.667, 6.786], [5.034, 1.065, 5.134], [0.947, 2.214, 8.589], [2.478, 1.13, 2.894], [1.424, 3.562, 1.014], [1.265, 3.843, 4.652], [5.736, 3.207, 6.751], [4.242, 4.478, 1.8], [5.65, 2.21, 2.183], [3.899, 2.087, 0.224], [7.681, 9.357, 2.524]], "Si": [[2.859, 4.414, 5.67], [5.484, 5.445, 0.751], [7.693, 9.555, 7.573], [3.777, 7.549, 9.615], [9.201, 0.552, 2.335], [6.618, 8.275, 0.045], [2.312, 1.902, 1.197], [2.919, 6.974, 4.107], [2.493, 5.1, 1.393], [3.022, 2.299, 8.43], [5.514, 2.569, 4.025], [5.896, 6.707, 7.622], [7.623, 3.069, 7.126], [9.232, 9.499, 5.211], [7.338, 2.996, 1.998], [1.426, 1.924, 4.238], [7.217, 4.322, 9.156], [6.064, 0.403, 1.936], [0.511, 1.534, 6.923], [9.095, 1.666, 9.49], [0.332, 7.346, 2.833]]}}, "run_times": ["melt and quenches on learned NEPs in LAMMPS, and an anneal on PET-MAD-S 1.6, 6 runs (98 to 102 atoms): 5,032 to 5,472 s each on 4 vCPUs (AMD EPYC).", "r²SCAN+rVV10 relaxation in VASP, 5 runs (98 to 102 atoms): 226 to 673 s each on 16 vCPUs (AMD EPYC, Intel Xeon).", "r²SCAN response to a field in VASP, 3 runs (98 to 102 atoms): 390 to 715 s each on 16 vCPUs (AMD EPYC, Intel Xeon).", "r²SCAN+rVV10 force constants in VASP, 3 runs (98 to 102 atoms): 299 to 571 s each on 16 vCPUs (AMD EPYC, Intel Xeon).", "r²SCAN+rVV10 elastic constants in VASP, 5 runs (98 to 102 atoms): 493 to 1,121 s each on 16 vCPUs (AMD EPYC, Intel Xeon).", "HSE06 levels in VASP, 3 runs (98 to 102 atoms): 43 to 81 s each on 16 vCPUs (AMD EPYC).", "r²SCAN optical spectrum in VASP, 3 runs (98 to 102 atoms): 149 to 278 s each on 16 vCPUs (AMD EPYC, Intel Xeon)."]}